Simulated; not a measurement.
{"formula": "YFeNi2", "space_group": "P6_3/mmc", "property": "relaxed structure and formation energy", "method": {"name": "r²SCAN", "program": "dft", "known_error": "On magnetic metals in our tests, it missed measured formation enthalpies by 0.08 eV per atom and volumes by 2% on average. Its competing phases and elements may have used any of our builds. Put on one zero, their energies agreed within 0.13 meV per atom in nine of ten, but about one magnetic run in fifty ended in another state."}, "notes": ["A learned potential took the relaxation's first steps, and DFT finished it. No distortion of lower symmetry was looked for, except any that an order of spins or orbitals brings, so the crystal may be unstable against one.", "The hull is built from a list of measured and predicted phases of these elements, in the same method. Most of those were relaxed by a learned potential and then loosely by DFT, which in a few left the potential's cell as it was.", "In our tests the cohesive energies of 22 transition metals missed by 0.4 eV per atom on average, and a compound carries its elements' errors in proportion.", "The states at the Fermi level are averaged over about 0.1 eV.", "Our list of phases has no other structure of this formula, so none was compared.", "r²SCAN puts the magnetic metals Cr, Fe and Co too low in energy beside many of their compounds, so one that has been made can seem unstable, most of all where that element is among its competing phases. In our tests, the formation energies of CoSb, Co₂P, Zr₂Co, HfCo₂, FeGe, FeSi and Cr₃Si lay about 0.1 to 0.2 eV per atom above measured ones, but those of Pt's alloys with Cr or Fe (CrPt₃, FePt, FePt₃ and Fe₃Pt) lay about as far below.", "r²SCAN can give a metal moments that are too large, or that the real one lacks, and can choose the wrong order."], "values": {"formation_energy_eV_per_atom": -0.242, "energy_above_hull_meV_per_atom": 38, "cohesive_energy_eV_per_atom": 4.76, "band_gap_eV": 0.0, "states_at_fermi_level_per_eV_per_atom": 0.57, "unenhanced_sommerfeld_coefficient_mJ_per_K2_per_mol_of_atoms": 1.35, "density_g_per_cm3": 6.71, "volume_Å3_per_atom": 16.21, "magnetic_order": "antiferromagnetic", "kind_of_order_is_decided_in_this_method": true, "net_moment_μB_per_formula_unit": 0.0, "dimensions_of_bonding": 3, "is_polar": false, "nearest_neighbours_Å": {"Fe–Ni": 2.38, "Y–Ni": 2.81}, "neighbours": {"Y": "8 Ni (2 at 2.81 and 6 at 2.95 Å) and 6 Fe at 3.28 Å", "Fe": "6 Ni at 2.38 Å and 6 Y at 3.28 Å [distorted icosahedron]", "Ni": "3 Fe at 2.38 Å, 3 Ni at 2.53 Å and 4 Y (1 at 2.81 and 3 at 2.95 Å)"}, "lowest_mixture_of_other_formulas": [{"formula": "Y15Ni32", "space_group": "F-43m", "share_of_atoms": 0.645, "formation_energy_eV_per_atom": -0.371, "structure_is_from": "the Materials Project"}, {"formula": "Fe15Ni", "space_group": "Pm-3m", "share_of_atoms": 0.267, "formation_energy_eV_per_atom": -0.029, "structure_is_by_analogy": true}, {"formula": "YNi", "space_group": "Pnma", "share_of_atoms": 0.088, "formation_energy_eV_per_atom": -0.374, "structure_is_from": "the Materials Project"}], "energy_above_that_mixture_meV_per_atom": 38}, "structure": {"cell": {"a": 4.028, "c": 9.231}, "sites": [["Y", "2c", "1/3", "2/3", 0.25], ["Fe", "2a", 0, 0, 0], ["Ni", "4f", "1/3", "2/3", 0.554]], "relaxed_in": "r²SCAN", "before_relaxation": {"source": "a calculated one from the Alexandria database", "space_group": "P6_3/mmc", "cell": {"a": 4.05, "c": 9.24}, "sites": [["Y", "2c", "1/3", "2/3", 0.25], ["Fe", "2a", 0, 0, 0], ["Ni", "4f", "1/3", "2/3", 0.5521]]}}, "notes_on_the_results": {"notes": ["The formation energy is relative to hcp Y (ferromagnetic in r²SCAN, unlike the real metal; the moments lower that metal by about 40 meV per Y atom), ferromagnetic bcc Fe and ferromagnetic fcc Ni."]}, "run_times": {"relaxation_and_ground_state": ["The learned potential PET-OMat, first guess at the structure, which DFT may not use (8 atoms): 8 s on 4 vCPUs (Intel Xeon).", "r²SCAN single point, 8 runs (8 atoms): from 9 s (500 k-points, light settings) to 42 s (864 k-points, spin-polarised) on 4 vCPUs (Intel Xeon), summing to 2.8 min.", "r²SCAN single point, 7 runs (spin-polarised): from 6 s (16 atoms, 250 k-points, light settings) to 62 s (32 atoms, 180 k-points, light settings) on 16 vCPUs, summing to 3.2 min.", "r²SCAN relaxation, 3 runs (8 atoms, spin-polarised): from 7 s (324 k-points, 5 steps) to 14 s (864 k-points, 4 steps) on 16 vCPUs, summing to 32 s.", "r²SCAN single point with band energies (8 atoms, 864 k-points, bands at 206 k-points, spin-polarised): 14 s on 16 vCPUs (Intel Xeon).", "Together these used 75 vCPU-minutes."]}}